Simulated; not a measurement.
{"formula": "SrRh2Ga2", "space_group": "P4/nmm", "property": "Bader charges", "method": {"name": "r²SCAN, with Bader's analysis of the density", "program": "our DFT code", "known_error": "In our tests on over 100 crystals, our DFT code's and VASP's mean charges of an element differed by 0.01 e in the median, and by about 0.3 e at most, in perchlorates, where our DFT code's match a calculation with all the electrons."}, "notes": ["Sites are numbered by element in the order of the structure's list, and are given only where an element's atoms differ by 0.05 e or more.", "A Bader charge is not an oxidation state: in a salt it's usually smaller, and in an alloy it also counts how the atoms share the space.", "Our own script averages the atoms' charges, and gives any maximum of the density on a bond between two like atoms of a non-metal or metalloid to those atoms.", "Electrons between the atoms, as in an electride, count as an atom's unless the density has a maximum there."], "caution": "The crystal's structure or ground state is in some doubt; see the notes after the results.", "values": {"mean_charges_e": {"Sr": 1.4, "Rh": -0.95, "Ga": 0.25}, "charges_of_unlike_sites_e": {"Rh1": -0.81, "Rh2": -1.09, "Ga1": 0.29, "Ga2": 0.21}, "mean_basin_volumes_Å3": {"Sr": 17.7, "Rh": 22.7, "Ga": 16.0}}, "structure": {"origin_choice": 2, "cell": {"a": 4.367, "c": 9.956}, "sites": [["Sr", "2c", 0.25, 0.25, 0.2397], ["Rh", "2a", 0.75, 0.25, 0], ["Rh", "2c", 0.25, 0.25, 0.622], ["Ga", "2b", 0.75, 0.25, 0.5], ["Ga", "2c", 0.25, 0.25, 0.8793]], "relaxed_in": "r²SCAN", "starting_structure": "a calculated one from the Open Quantum Materials Database"}, "ground_state": {"method": "r²SCAN", "program": "our DFT code", "energy_above_hull_meV_per_atom": 39, "magnetic_order": "none"}, "notes_on_the_results": {"notes": ["The remaining notes are on the crystal's structure and ground state.", "The crystal lies 39 meV per atom above another structure of this formula, one from the Materials Project in space group Fddd."]}, "run_times": {"this_property": ["Our DFT code, r²SCAN single point with Bader charges (10 atoms, 486 k-points): 34 s on 4 vCPUs (Intel Xeon)."]}}